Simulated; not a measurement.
{"formula": "ScCoBC", "space_group": "P4/nmm", "property": "Bader charges", "method": {"name": "r²SCAN, with Bader's analysis of the density", "program": "our DFT code", "known_error": "In our tests on over 100 crystals, our DFT code's and VASP's mean charges of an element differed by 0.01 e in the median, and by about 0.3 e at most, in perchlorates, where our DFT code's match a calculation with all the electrons."}, "notes": ["A Bader charge is not an oxidation state: in a salt it's usually smaller, and in an alloy it also counts how the atoms share the space.", "Our own script averages the atoms' charges, and gives any maximum of the density on a bond between two like atoms of a non-metal or metalloid to those atoms.", "Electrons between the atoms, as in an electride, count as an atom's unless the density has a maximum there.", "The remaining notes are on the crystal's structure and ground state.", "r²SCAN puts the magnetic metals Cr, Fe and Co too low in energy beside many of their compounds, so one that has been made can seem unstable, most of all where that element is among its competing phases.", "r²SCAN can give a metal moments that are too large, or that the real one lacks, and can choose the wrong order."], "values": {"mean_charges_e": {"Sc": 1.79, "Co": 0.02, "B": 0.43, "C": -2.25}, "mean_basin_volumes_Å3": {"Sc": 9.3, "Co": 11.5, "B": 6.8, "C": 15.1}}, "structure": {"origin_choice": 2, "cell": {"a": 3.333, "c": 7.71}, "sites": [["Sc", "2c", 0.25, 0.25, 0.3503], ["Co", "2a", 0.75, 0.25, 0], ["B", "2c", 0.25, 0.25, 0.8308], ["C", "2c", 0.25, 0.25, 0.6399]], "relaxed_in": "r²SCAN", "starting_structure": "a calculated one from the Alexandria database"}, "ground_state": {"method": "r²SCAN", "program": "our DFT code", "energy_above_hull_meV_per_atom": 35, "magnetic_order": "antiferromagnetic"}, "run_times": {"this_property": ["Our DFT code, r²SCAN single point with Bader charges (16 atoms, 512 k-points, spin-polarised): 31 s on 16 vCPUs (Intel Xeon)."]}}